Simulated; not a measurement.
{"formula": "Ba3Y(BO3)3", "space_group": "R-3", "property": "electronic permittivity and Born charges", "method": {"name": "HSE06 perturbation theory, with the ions held, on the structure from r²SCAN", "program": "dft", "known_error": "In our tests of HSE06 on 19 crystals without moments, the electronic permittivity was typically 2% from the measured one, and at worst 35% too low."}, "notes": ["The indices and the reflectance, at normal incidence, hold well below the gap and above the vibrations, and the polarisability is by Clausius and Mossotti's relation. A single permittivity is a mean over directions, and the single index and the reflectance follow from the mean electronic permittivity. The principal indices are listed lowest first, and the birefringence is their spread.", "Tensors have x along a and y in the plane of a and b, and a Born tensor is that of the atom at its site's listed position, with a row for each direction of the field. An element's sites are numbered in the structure's order.", "The structure's stability wasn't tested in HSE06.", "The remaining notes are on the crystal's structure and ground state.", "The gap in r²SCAN is typically 20 to 30% too narrow, by our tests."], "caution": "The crystal's structure or ground state is in some doubt; see the notes after the results.", "values": {"electronic_permittivity": 3.05, "refractive_index": 1.75, "principal_refractive_indices": [1.741, 1.741, 1.758], "birefringence": 0.018, "reflectance_below_the_gap": 0.074, "electronic_polarisability_Å3_per_formula_unit": 22.3, "electronic_permittivity_tensor": [[3.03, 0, 0], [0, 3.03, 0], [0, 0, 3.09]], "born_charges_e": [{"site": "Ba", "mean": 2.68, "tensor": [[2.76, 0.2, 0.07], [0.16, 2.74, 0.01], [0.12, -0.05, 2.54]]}, {"site": "Y1", "mean": 3.81, "tensor": [[3.61, -0.23, 0], [0.23, 3.61, 0], [0, 0, 4.21]]}, {"site": "Y2", "mean": 3.82, "tensor": [[3.8, -0.04, 0], [0.04, 3.8, 0], [0, 0, 3.86]]}, {"site": "B", "mean": 2.07, "tensor": [[2.17, -0.95, -0.1], [-0.99, 1.27, -0.48], [-0.2, -0.37, 2.77]]}, {"site": "O1", "mean": -1.97, "tensor": [[-2.25, 0.44, -0.29], [0.54, -1.88, 0.29], [-0.27, 0.24, -1.77]]}, {"site": "O2", "mean": -2.01, "tensor": [[-2.1, 0.02, -0.41], [-0.07, -1.76, -0.12], [-0.49, -0.06, -2.16]]}, {"site": "O3", "mean": -2.05, "tensor": [[-1.7, 0.14, -0.18], [0.13, -1.71, 0.53], [-0.18, 0.6, -2.73]]}]}, "structure": {"cell": {"a": 12.906, "c": 9.58}, "sites": [["Ba", "18f", 0.04, 0.4687, 0.3088], ["Y", "3a", 0, 0, 0], ["Y", "3b", 0, 0, 0.5], ["B", "18f", 0.0573, 0.1936, 0.2357], ["O", "18f", 0.0081, 0.2595, 0.1882], ["O", "18f", 0.0396, 0.8825, 0.1455], ["O", "18f", 0.0524, 0.1662, 0.3766]], "relaxed_in": "r²SCAN", "starting_structure": "a calculated one from the Materials Cloud three-dimensional crystals database, as copied in the data set Massive Atomic Diversity"}, "ground_state": {"method": "r²SCAN", "program": "dft", "energy_above_hull_meV_per_atom": 6, "magnetic_order": "none"}, "notes_on_the_results": {"notes": ["The remaining notes are on the crystal's structure and ground state.", "The crystal lies 6 meV per atom above another structure of this formula, one from the Materials Project in space group P6_3cm."]}, "run_times": {"this_property": ["HSE06 single point (32 atoms, 2×2×2 k-mesh): 19 s on 16 vCPUs (AMD EPYC).", "HSE06 DFPT permittivity and Born charges with their ground state (32 atoms, 2×2×2 k-mesh): 11 min on 16 vCPUs (AMD EPYC).", "Together these used 3.0 vCPU-hours."]}}